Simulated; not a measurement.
{"formula": "LaPt4In", "space_group": "Cmmm", "property": "electric field gradients and quadrupole couplings", "method": {"name": "r²SCAN", "program": "dft", "known_error": "These runs use's own PAW data, which differ from the ground state's."}, "notes": ["The gradients are for atoms at rest. Vzz is the tensor's principal value of largest size. A coupling is the size of eQVzz/h, for the isotope's tabulated quadrupole moment Q (Stone, IAEA, INDC(NDS)-0833, 2021). A site's number counts its element's sites in the structure's order.", "Spin–orbit coupling is left out, which can move the gradients at and beside Pt and In. In our tests it moved some heavy elements' by next to nothing, and Bi's in Bi₂Se₃ by over half."], "caution": "Some of these results are doubtful; see the notes after them.", "values": {"sites": {"La": {"Vzz_1e21_V_per_m2": 15.6, "asymmetry": 0.38, "isotope": "139La", "quadrupole_coupling_size_MHz": 77.9, "highest_NQR_line_MHz": 16.4}, "Pt1": {"Vzz_1e21_V_per_m2": 20.3, "asymmetry": 0.24, "Vzz_axis": "at 50° to its shortest bond (to In)"}, "Pt2": {"Vzz_1e21_V_per_m2": 20.1, "asymmetry": 0.89, "Vzz_axis": "along b (towards a neighbouring La)"}, "In": {"Vzz_1e21_V_per_m2": -13.3, "asymmetry": 0.72, "isotope": "115In", "quadrupole_coupling_size_MHz": 249, "highest_NQR_line_MHz": 39.7}}}, "structure": {"cell": {"a": 5.577, "b": 9.328, "c": 4.512}, "sites": [["La", "2a", 0, 0, 0], ["Pt", "4f", 0.25, 0.25, 0.5], ["Pt", "4i", 0, 0.3256, 0], ["In", "2c", 0.5, 0, 0.5]], "relaxed_in": "r²SCAN", "starting_structure": "a guess, made by putting other elements into a known structure and scaling its cell"}, "ground_state": {"method": "r²SCAN", "program": "dft", "energy_above_hull_meV_per_atom": 0, "magnetic_order": "none"}, "notes_on_the_results": {"notes": ["By Löwdin's projections in the DFT code, Pt1's d orbitals hold 9.03 electrons, and dxy + dx²−y² − (dxz + dyz)/2 − dz² is −0.14, with z along the axis of Vzz; Pt2's d orbitals hold 9.04 electrons, and dxy + dx²−y² − (dxz + dyz)/2 − dz² is −0.10, with z along the axis of Vzz. These counts move charge from anions to cations, so they compare only between sites with like neighbours, and to about 0.03 electron. A positive imbalance makes Vzz more positive, but uneven p orbitals, which aren't counted, often outweigh it.", "The gradient at Pt1 and Pt2 is what is left of large parts that cancel.", "At La and In, a coarser mesh of k-points may change the gradient by up to a quarter, or by 0.04 × 10²¹ V/m² where it is small.", "We haven't compared a gradient at Pt1 and Pt2 with measurement, so the known error doesn't cover it.", "Where the asymmetry is near 1, Vzz's sign and axis say little."]}, "run_times": {"this_property": ["r²SCAN single point with electric field gradients (6 atoms, 3,240 k-points): 2.1 min on 4 vCPUs (Intel Xeon).", "r²SCAN single point with electric field gradients on a coarser k-mesh as a check (6 atoms, 1,728 k-points): 56 s on 4 vCPUs (Intel Xeon).", "r²SCAN single point (6 atoms, 756 k-points): 35 s on 4 vCPUs (Intel Xeon).", "Together these used 14 vCPU-minutes."]}}